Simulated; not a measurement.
{"series": "Substitutes for As, and its vacancy, at the Lomer edge dislocation (Ga core) in GaAs", "what_changes": "the defect", "about": "These values are gathered from the members' own records, and the series may have further members that aren't given here. A pair of members is compared in the methods that have both. The methods disagree on it if two put it in opposite orders, each by more than any stated margin, and it's otherwise too close to tell if one is within that margin. Signs are counted likewise. A percentage is null where the mean size is within the margin. Agreement between methods doesn't show that they're right.", "quantities": [{"quantity": "the binding energy at the best place found, with the Fermi level at mid-gap unless a note says otherwise, in eV (positive for attraction)", "methods_and_checks": ["Plane-wave PAW DFT, on periodic arrays of dislocations 1 to 4 nm apart. r²SCAN relaxed the structures, and the other methods are single points. This kind of calculation missed its small check against measurements. In Si, r²SCAN binds neutral O 44% and neutral B 90% more strongly than measured, and neutral Au 53% more weakly, though measurements average over sites. A weaker check of sites, mostly against images of nitride alloys, passed with 9 of 10: in eight cases in GaN, AlN and diamond (four from one experiment) r²SCAN puts the solute on the observed side of the core, as its size alone would, and in GaN it picks the dislocation that gathers more Al, but not the one that gathers more Mg. Binding energies in other hosts, and the charge levels, are unchecked."], "members": [{"member": "vacancy", "note": "Its charge is +1 at the core and +1 in the perfect crystal. Its Fermi level is 47% of the way up the gap. In r²SCAN the clean cell would itself take up charge at that Fermi level, so the neutral line isn't the true reference there. Its record lists other doubts.", "r²SCAN": 2.24, "HSE06": 2.31, "dielectric-dependent r²SCAN hybrid": 2.31}, {"member": "C", "note": "Its charge is −1 at the core and −1 in the perfect crystal. Its Fermi level is 47% of the way up the gap. In r²SCAN the clean cell would itself take up charge at that Fermi level, so the neutral line isn't the true reference there. Its record lists other doubts."}, {"member": "N", "note": "Its Fermi level is 47% of the way up the gap. In r²SCAN the clean cell would itself take up charge at that Fermi level, so the neutral line isn't the true reference there. Its record lists other doubts.", "r²SCAN": 1.12, "HSE06": 1.16, "dielectric-dependent r²SCAN hybrid": 1.17}, {"member": "O", "note": "Its charge is +1 at the core and +1 in the perfect crystal. Its Fermi level is 47% of the way up the gap. In r²SCAN the clean cell would itself take up charge at that Fermi level, so the neutral line isn't the true reference there. Its record lists other doubts.", "r²SCAN": 1.84, "HSE06": 1.88, "dielectric-dependent r²SCAN hybrid": 1.9}, {"member": "Si", "note": "Its charge is −1 at the core and −1 in the perfect crystal. Its Fermi level is 47% of the way up the gap. In r²SCAN the clean cell would itself take up charge at that Fermi level, so the neutral line isn't the true reference there. Its record lists other doubts.", "r²SCAN": 0.11, "HSE06": 0.14, "dielectric-dependent r²SCAN hybrid": 0.12}, {"member": "P", "note": "Its Fermi level is 47% of the way up the gap. In r²SCAN the clean cell would itself take up charge at that Fermi level, so the neutral line isn't the true reference there. Its record lists other doubts.", "r²SCAN": 0.2, "HSE06": 0.2, "dielectric-dependent r²SCAN hybrid": 0.21}, {"member": "S", "note": "Its charge is +1 at the core and +1 in the perfect crystal. Its Fermi level is 47% of the way up the gap. In r²SCAN the clean cell would itself take up charge at that Fermi level, so the neutral line isn't the true reference there. Its record lists other doubts.", "r²SCAN": 1.07, "HSE06": 1.1, "dielectric-dependent r²SCAN hybrid": 1.1}, {"member": "Ga", "note": "Its charge is 0 at the core and −1 in the perfect crystal. Its Fermi level is 47% of the way up the gap. In r²SCAN the clean cell would itself take up charge at that Fermi level, so the neutral line isn't the true reference there. Its record lists other doubts.", "r²SCAN": 0.71, "HSE06": 0.86, "dielectric-dependent r²SCAN hybrid": 0.72}, {"member": "Ge", "note": "Its charge is −1 at the core and −1 in the perfect crystal. Its Fermi level is 47% of the way up the gap. In r²SCAN the clean cell would itself take up charge at that Fermi level, so the neutral line isn't the true reference there. Its record lists other doubts.", "r²SCAN": 0.27, "HSE06": 0.31, "dielectric-dependent r²SCAN hybrid": 0.27}, {"member": "Se", "note": "Its charge is +1 at the core and +1 in the perfect crystal. Its Fermi level is 47% of the way up the gap. In r²SCAN the clean cell would itself take up charge at that Fermi level, so the neutral line isn't the true reference there. Its record lists other doubts.", "r²SCAN": 0.83, "HSE06": 0.86, "dielectric-dependent r²SCAN hybrid": 0.86}, {"member": "Sb", "note": "Its Fermi level is 47% of the way up the gap. In r²SCAN the clean cell would itself take up charge at that Fermi level, so the neutral line isn't the true reference there. Its record lists other doubts.", "r²SCAN": 0.76, "HSE06": 0.75, "dielectric-dependent r²SCAN hybrid": 0.77}, {"member": "Te", "note": "Its charge is +1 at the core and +1 in the perfect crystal. Its Fermi level is 47% of the way up the gap. In r²SCAN the clean cell would itself take up charge at that Fermi level, so the neutral line isn't the true reference there. Its record lists other doubts.", "r²SCAN": 0.82, "HSE06": 0.79, "dielectric-dependent r²SCAN hybrid": 0.85}, {"member": "Bi", "note": "Its Fermi level is 47% of the way up the gap. In r²SCAN the clean cell would itself take up charge at that Fermi level, so the neutral line isn't the true reference there. Its record lists other doubts.", "r²SCAN": 1.09, "HSE06": 1.07, "dielectric-dependent r²SCAN hybrid": 1.11}]}]}